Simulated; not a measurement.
{"formula": "AgMgAsO4", "space_group": "I-4", "property": "point defect", "of": {"defect": "Sr on Ag's site"}, "method": {"name": "HSE06 supercell at one k-point, with the atoms held where r²SCAN left them after a search in PBEsol, and corrected for its size", "program": "VASP 6.6.1, with our DFT code for the band gap and the permittivities, and pydefect 0.10.1 for the correction"}, "notes": ["Charges from +1 to −1 were calculated, in a supercell of 56 atoms whose images lie 10.5 Å apart. There, at one mean-value k-point, away from Γ, VASP relaxed nine defect structures with PBEsol, and then, with r²SCAN, the best at each charge that the defect held. A relaxation stops, often at its first step in the second functional, once it is predicted to gain under 4 meV more in the first or 8 meV in the second, and that gain is counted. One that runs out of steps may have up to 50 meV left. The size correction (after Kumagai and Oba) uses a static permittivity of 5.5 to 7.8 by axis.", "Only the nearest neighbours are listed, so longer bonds may be left out.", "The remaining notes are on the crystal's structure and ground state.", "r²SCAN puts Cu's and Ag's filled d levels too high, so such a compound's gap is typically 0.8 to 1.5 eV too narrow, and can close."], "caution": "Some of these results are doubtful; see the notes after them.", "values": {"host_band_gap_eV": 3.52, "stable_charges": [1, 0], "further_charges_may_be_stable": true, "transition_levels": [{"charges": "+1/0", "above_valence_band_eV": null, "below_conduction_band_eV": null}]}, "structure": {"cell": {"a": 5.25, "c": 7.857}, "sites": [["Ag", "2a", 0, 0, 0], ["Mg", "2b", 0, 0, 0.5], ["As", "2c", 0, 0.5, 0.25], ["O", "8g", 0.1494, 0.2806, 0.3713]], "relaxed_in": "r²SCAN", "starting_structure": "a calculated one from the Alexandria database"}, "ground_state": {"method": "r²SCAN", "program": "our DFT code", "energy_above_hull_meV_per_atom": 55, "magnetic_order": "none"}, "notes_on_the_results": {"notes": ["VASP then ran HSE06 on two of the defect's structures and on the perfect cell, with the atoms held. Those are the states that were stable in r²SCAN or might become so, and the hybrid hasn't tested any other charge. The valence-band top is the perfect cell's highest level, moved by r²SCAN's step from its k-point to the true top, and the gap of 3.5 eV is HSE06's by our DFT code.", "As the Fermi level rises through the gap, the defect's charge goes from +1 to 0. (+1/0) isn't settled: at a charge of 0, the search for a trapped electron found only one that has at most a quarter of its orbital on any one atom, and whose depth this method can't give. Such a carrier can still be a small polaron that one atom shares with its neighbours. By r²SCAN or r²SCAN+rVV10, with the self-interaction taken out, most that we examined had over two thirds of their orbital on seven atoms. It isn't known whether the defect can turn negative.", "Counting from the valence-band top, the study from r²SCAN's energies, in the same gap, has (+1/0) not settled.", "At a charge of +1, it has 4 O at 2.48 Å, where Ag had 4 O at 2.40 Å.", "In HSE06 some of the charge is in a band at a charge of 0, so that state is left out.", "At a charge of −1 the extra electrons spread widely from each of the search's usual starting structures that settled in PBEsol, whose conduction band lies too low. So three distorted starting structures were relaxed again at a k-point where that band lies 0.73 eV higher. None gave a settled structure with those electrons localised in the gap. A DX centre isn't ruled out.", "These further numbers aren't settled. A state at a charge of 0 isn't counted, since some of the charge is in a band. If it is counted, then by HSE06's own states, at +1 and 0, (+1/0) lies 0.16 eV inside the conduction band. The energy of an electron in a wide orbital depends on the cell. At its one k-point, the perfect crystal's lowest empty level lies 0.55 eV above the conduction-band bottom, and the electron gains up to 0.15 eV by exchange with itself.", "HSE06 often makes so wide a gap too narrow, by a few tenths of an eV or, in the widest, by over 2 eV, so levels may lie further from one edge or both than is given, and one just inside the true gap may be missed."], "on_the_method": {"known_error": "Twenty donors' levels were 0.13 eV from measured ones on average, but the eight deeper than 0.1 eV were 0.3 off and the worst 1.2."}}, "run_times": {"this_property": ["Our DFT code, r²SCAN single point (7 atoms, 72 k-points): 6 s on 4 vCPUs (AMD EPYC).", "Our DFT code, HSE06 single point with band energies (7 atoms, 5×5×5 k-mesh, bands at 1 k-point): 24 s on 16 vCPUs (AMD EPYC).", "Our DFT code, r²SCAN single point with band energies (7 atoms, 6×6×6 k-mesh, bands at 4 k-points): 8 s on 4 vCPUs (AMD EPYC).", "Our DFT code, r²SCAN DFPT Γ-point phonons, permittivity and Born charges with their ground state (7 atoms, 5×5×5 k-mesh, further k-points of its own for the field's response): 15 s on 16 vCPUs (AMD EPYC).", "pydefect, finite-size charge corrections, 12 runs: 2 s each on 4 vCPUs, summing to 24 s.", "Its runs, timed or not, include those on the perfect crystal, and the semilocal search for the defect's structures."]}}